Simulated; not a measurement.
{"formula": "La4RuRh", "space_group": "P2_1/c", "property": "orbital make-up of the electronic states", "method": {"name": "r²SCAN, with Löwdin's projections of the states", "program": "our DFT code", "known_error": "In our tests on 61 crystals, our DFT code and VASP agreed within 0.05 eV on a centre and 1 point on a share nine times in ten, but another choice of orbitals often changes a share by 10 to 60% of itself, and typically moves a centre by 0.1 eV, or by 0.3 for an early metal's d and 0.7 for a metal's p."}, "notes": ["Our DFT code projects the states on free atoms' orbitals, made orthogonal by Löwdin's method, and our own script averages over energy, so counts and shares are approximate.", "A shell's centre is the mean energy of the middle 80% of its filled states, over all its element's atoms, and its marks are the means around their 10% and 90% points. Its count includes its share of the bonds, so a formally empty shell has one too.", "Energies are from the Fermi level, and states are counted down to −12 eV, or −17 for La 5d. A shell may have gaps between its marks, so its centre is a mean and needn't be a level. Weight in a distant band can pull a mark far out, and the centre too.", "Densities of states are of both spins, and are converged to about 5%, except beside narrow peaks and in dips. Those at the Fermi level are averaged over about 0.1 eV, so beside a steep edge they take in its tail.", "The rest of the states lies in shells that aren't named, such as most elements' outer s, or in no orbital, as between the atoms. Most metals' empty p shells aren't projected on, so their neighbours' counts and shares take in part of that weight.", "The d shell of La is wide enough to take in part of the neighbours' states, so its weight in the filled states and at the Fermi level can be too high.", "The f shell of La is empty in the free atom, so its count is mixed in from other states, and its weight in the filled states and at the Fermi level depends much on the projection."], "values": {"filled_shells": {"La 5d": {"electrons_per_atom": 2.0, "centre_eV": -1.84, "lower_mark_eV": -3.2, "upper_mark_eV": -0.4}, "La 4f": {"electrons_per_atom": 0.2, "centre_eV": -2.0, "lower_mark_eV": -3.0, "upper_mark_eV": -0.5}, "Ru 4d": {"electrons_per_atom": 7.4, "centre_eV": -2.14, "lower_mark_eV": -2.8, "upper_mark_eV": -1.4}, "Rh 4d": {"electrons_per_atom": 8.3, "centre_eV": -2.83, "lower_mark_eV": -3.3, "upper_mark_eV": -2.1}}, "states_at_the_fermi_level_per_eV_per_atom": 0.69, "mean_states_per_eV_per_atom_in_ranges_from_the_fermi_level": {"−1.5 to 0 eV": 0.73, "−0.3 to 0 eV": 0.53, "0 to 0.3 eV": 0.81, "0 to 1.5 eV": 1.45}, "shares_at_the_fermi_level_percent": {"La 5d": 71, "La 4f": 6, "Ru 4d": 4, "Rh 4d": 3, "the rest": 16}, "states_at_the_fermi_level_per_eV_per_atom_of_its_element": {"La 5d": 0.73, "La 4f": 0.067, "Ru 4d": 0.16, "Rh 4d": 0.11}}, "structure": {"cell": {"a": 8.013, "b": 6.721, "c": 8.019, "beta": 115.36}, "sites": [["La", "4e", 0.1589, 0.2245, 0.3326], ["La", "4e", 0.3356, 0.7112, 0.6549], ["Ru", "2a", 0, 0, 0], ["Rh", "2d", 0.5, 0, 0.5]], "relaxed_in": "r²SCAN", "starting_structure": "a calculated one from the Alexandria database"}, "ground_state": {"method": "r²SCAN", "program": "our DFT code", "energy_above_hull_meV_per_atom": 19, "magnetic_order": "none"}, "notes_on_the_results": {"notes": ["Within 1.5 eV of the Fermi level the density of states, per eV and atom and averaged over about 0.1 eV, is highest (1.94) at +1.05 eV. Within 1.5 eV of the Fermi level it is lowest (0.31) at −0.45 eV."]}, "run_times": {"this_property": ["Our DFT code, r²SCAN single point with density of states (12 atoms, 150 k-points, 810-point k-mesh for the density of states): 72 s on 16 vCPUs (AMD EPYC)."]}}